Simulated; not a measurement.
{"series": "Core levels of the products of the adsorption of HCl on the bare (100) faces of group IV", "what_changes": "the crystal", "about": "These values are gathered from the members' own records, and the series may have further members that aren't given here. A pair of members is compared in the methods that have both. The methods disagree on it if two put it in opposite orders, each by more than any stated margin, and it's otherwise too close to tell if one is within that margin. Signs are counted likewise. A percentage is null where the mean size is within the margin. Agreement between methods doesn't show that they're right.", "quantities": [{"quantity": "Cl 2p3/2 binding energy from the clean face's vacuum level, in eV", "methods_and_checks": ["Plane-wave PAW DFT in VASP 6.6.1, as the difference of total energies with and without a core hole, corrected on a surface for the hole's periodic images. Each functional takes the same structure, which r²SCAN+rVV10 in our DFT code relaxed, mostly from a learned potential's proposal. Each element's binding energies are tied to one measured line, so the functionals' agreement on their size shows little, and it's their changes between members that test them. The runs have a frozen core, and on our test molecules r²SCAN's 2p shifts of Al, Si, P and S were on average 6 to 7% larger than all-electron PySCF's, by up to 0.6 eV, and some metals' were off by as large a share or more. A small shift whose initial- and final-state parts nearly cancel can be off by a larger one. A member with unlike atoms of an element gives the sort that its note names. Unless the quantity names an element, that atom can be of another element from one member to the next, as the one that binds comes first. Outside metals each face has its own zero, its vacuum level, so a change of binding energy between faces includes that of their potentials, and spectra wouldn't show it as it stands. Members can differ in their site and coverage, and their own records have the known errors."], "members": [{"member": "bare Si(100), with buckled dimers (p(2×2))", "note": "2p3/2 of Cl, bonded to Si of the surface", "r²SCAN": 204.01, "HSE06": 203.95, "PBEsol": 203.96}, {"member": "bare Si₀.₅Ge₀.₅(100), with buckled dimers (p(2×2))", "note": "2p3/2 of Cl, bonded to Si of the surface", "r²SCAN": 203.89, "HSE06": 203.81, "PBEsol": 203.83}, {"member": "bare Ge(100), with buckled dimers (p(2×2))", "note": "2p3/2 of Cl, bonded to Ge of the surface", "r²SCAN": 203.09, "HSE06": 203.04, "PBEsol": 203.08}], "agreement": {"margin": 0.1, "all methods": {"on_each_member's_sign": {"agree": 3, "disagree": 0}, "on_each_pair's_order": {"agree": 3, "disagree": 0}}, "HSE06 against r²SCAN": {"on_each_member's_sign": {"agree": 3, "disagree": 0}, "on_each_pair's_order": {"agree": 3, "disagree": 0}, "mean_difference": -0.0633, "mean_absolute_difference_as_percent_of_the_mean_size": 0.0, "mean_absolute_difference_in_changes_between_members_as_percent_of_their_mean_size": 3.3}, "PBEsol against r²SCAN": {"on_each_member's_sign": {"agree": 3, "disagree": 0}, "on_each_pair's_order": {"agree": 3, "disagree": 0}, "mean_difference": -0.04, "mean_absolute_difference_as_percent_of_the_mean_size": 0.0, "mean_absolute_difference_in_changes_between_members_as_percent_of_their_mean_size": 5.4}}}, {"quantity": "shift from free HCl's Cl bonded to H, in eV", "methods_and_checks": ["Plane-wave PAW DFT in VASP 6.6.1, as the difference of total energies with and without a core hole, corrected on a surface for the hole's periodic images. Each functional takes the same structure, which r²SCAN+rVV10 in our DFT code relaxed, mostly from a learned potential's proposal. Each element's binding energies are tied to one measured line, so the functionals' agreement on their size shows little, and it's their changes between members that test them. The runs have a frozen core, and on our test molecules r²SCAN's 2p shifts of Al, Si, P and S were on average 6 to 7% larger than all-electron PySCF's, by up to 0.6 eV, and some metals' were off by as large a share or more. A small shift whose initial- and final-state parts nearly cancel can be off by a larger one. A member with unlike atoms of an element gives the sort that its note names. Unless the quantity names an element, that atom can be of another element from one member to the next, as the one that binds comes first. Outside metals each face has its own zero, its vacuum level, so a change of binding energy between faces includes that of their potentials, and spectra wouldn't show it as it stands. Members can differ in their site and coverage, and their own records have the known errors."], "members": [{"member": "bare Si(100), with buckled dimers (p(2×2))", "note": "2p3/2 of Cl, bonded to Si of the surface; counted from free HCl's Cl bonded to H", "r²SCAN": -3.38, "HSE06": -3.44, "PBEsol": -3.43}, {"member": "bare Si₀.₅Ge₀.₅(100), with buckled dimers (p(2×2))", "note": "2p3/2 of Cl, bonded to Si of the surface; counted from free HCl's Cl bonded to H", "r²SCAN": -3.5, "HSE06": -3.58, "PBEsol": -3.56}, {"member": "bare Ge(100), with buckled dimers (p(2×2))", "note": "2p3/2 of Cl, bonded to Ge of the surface; counted from free HCl's Cl bonded to H", "r²SCAN": -4.3, "HSE06": -4.35, "PBEsol": -4.31}], "agreement": {"margin": 0.1, "all methods": {"on_each_member's_sign": {"agree": 3, "disagree": 0}, "on_each_pair's_order": {"agree": 3, "disagree": 0}}, "HSE06 against r²SCAN": {"on_each_member's_sign": {"agree": 3, "disagree": 0}, "on_each_pair's_order": {"agree": 3, "disagree": 0}, "mean_difference": -0.0633, "mean_absolute_difference_as_percent_of_the_mean_size": 1.7, "mean_absolute_difference_in_changes_between_members_as_percent_of_their_mean_size": 3.3}, "PBEsol against r²SCAN": {"on_each_member's_sign": {"agree": 3, "disagree": 0}, "on_each_pair's_order": {"agree": 3, "disagree": 0}, "mean_difference": -0.04, "mean_absolute_difference_as_percent_of_the_mean_size": 1.1, "mean_absolute_difference_in_changes_between_members_as_percent_of_their_mean_size": 5.4}}}, {"quantity": "shift from the substrate's own line, of a surface atom that the species has changed, in eV", "methods_and_checks": ["Plane-wave PAW DFT in VASP 6.6.1, as the difference of total energies with and without a core hole, corrected on a surface for the hole's periodic images. Each functional takes the same structure, which r²SCAN+rVV10 in our DFT code relaxed, mostly from a learned potential's proposal. Each element's binding energies are tied to one measured line, so the functionals' agreement on their size shows little, and it's their changes between members that test them. The runs have a frozen core, and on our test molecules r²SCAN's 2p shifts of Al, Si, P and S were on average 6 to 7% larger than all-electron PySCF's, by up to 0.6 eV, and some metals' were off by as large a share or more. A small shift whose initial- and final-state parts nearly cancel can be off by a larger one. A member with unlike atoms of an element gives the sort that its note names. Unless the quantity names an element, that atom can be of another element from one member to the next, as the one that binds comes first. Outside metals each face has its own zero, its vacuum level, so a change of binding energy between faces includes that of their potentials, and spectra wouldn't show it as it stands. Members can differ in their site and coverage, and their own records have the known errors."], "members": [{"member": "bare Si(100), with buckled dimers (p(2×2))", "note": "2p3/2 of surface Si bonded to 3 Si, and to Cl of the species", "r²SCAN": 0.82, "HSE06": 0.83, "PBEsol": 0.76}, {"member": "bare Si₀.₅Ge₀.₅(100), with buckled dimers (p(2×2))", "note": "2p3/2 of surface Si bonded to 3 Ge, and to Cl of the species", "r²SCAN": 0.78, "HSE06": 0.79, "PBEsol": 0.72}, {"member": "bare Ge(100), with buckled dimers (p(2×2))", "note": "3d5/2 of surface Ge bonded to 3 Ge, and to Cl of the species", "r²SCAN": 0.44, "HSE06": 0.46, "PBEsol": 0.39}], "agreement": {"margin": 0.1, "all methods": {"on_each_member's_sign": {"agree": 3, "disagree": 0}, "on_each_pair's_order": {"agree": 2, "disagree": 0, "too_close_to_tell": 1}}, "HSE06 against r²SCAN": {"on_each_member's_sign": {"agree": 3, "disagree": 0}, "on_each_pair's_order": {"agree": 2, "disagree": 0, "too_close_to_tell": 1}, "mean_difference": 0.0133, "mean_absolute_difference_as_percent_of_the_mean_size": 2.0, "mean_absolute_difference_in_changes_between_members_as_percent_of_their_mean_size": 2.6}, "PBEsol against r²SCAN": {"on_each_member's_sign": {"agree": 3, "disagree": 0}, "on_each_pair's_order": {"agree": 2, "disagree": 0, "too_close_to_tell": 1}, "mean_difference": -0.0567, "mean_absolute_difference_as_percent_of_the_mean_size": 8.3, "mean_absolute_difference_in_changes_between_members_as_percent_of_their_mean_size": 2.6}}}]}